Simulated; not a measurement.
{"film": "amorphous In–Sn oxide (In:Sn = 5:1)", "defect": "an oxygen vacancy", "series": "Oxygen vacancies in amorphous In–Sn oxide (In:Sn = 5:1), from site to site", "method": "Plane-wave PAW DFT in our DFT code, at the one k-point (¼, ¼, ¼) and at the film's own fixed lattice. r²SCAN found the structures, with the middle of a smooth cutoff at 330 eV in the searches and then at 540 eV. HSE06, DD-PBE0 and HISS are single points at those structures, at 510 eV. DD-PBE0 has 1/ε∞ = 0.242 of exact exchange, by the film's calculated ε∞, and HISS is a double range-separated hybrid. An even number of electrons was relaxed without spin, and then tested for a lower magnetic state in r²SCAN, but in the hybrids only at saddles with a narrow gap. \"HSE06, relaxed\" is no single point, but has each structure converged again in HSE06. At each charge DFT relaxed starting structures about the site, and for a full shell that stayed there a learned potential proposed more. The lowest form at the site was taken, which needn't be the lowest in the cell. Where hops were searched, it then settled, step by step, into any lower minimum that it reaches with its electrons kept, either over less than 0.2 eV or, if that minimum is no hop away, by a way no higher than its lowest hop. Values are for the settled form unless they say otherwise. A vacancy lies at that O site of the perfect film which is left over when all O are matched to those by the least movement, so it can move while trapped electrons stay on some of the same metals. An ionised one often settles at another site, and its main level then includes that move. Annealing, which wasn't done, would let an ionised one find lower sites and the glass close up further about it, and so raise its levels. Where no other start held two electrons, some moved metals or an O by 1 to 3 Å to make room for them, and how fast such a form arises is unknown. A formation energy has the Fermi level at the conduction edge, counts O from ½O₂ and H from ½H₂ at rest, and has Kumagai and Oba's correction for a charge's images. A level (q/q′) is the Fermi level at which those charges tie. Levels are counted from the same method's conduction edge in the perfect cell, with its atoms at rest, so a negative one is in the gap and a positive one in the band. That edge is at Γ, from a 2×2×2 mesh. Electrons that spread over more than a quarter of the atoms are the band's, and give no value. Atoms' shares and charges, lengths and harmonic wavenumbers are r²SCAN's. A free energy adds the ideal gas and three modes for each atom that comes or goes, and no other change in the film's vibrations or edges. To see whether the glass itself had relaxed, each full shell's form was undone, with any missing O put back in the best of up to 25 holes. A form one hop away wasn't, and may include such a gain. It's the end of one of the lowest few hops, and others may end lower. A metal counts as bonded to O and to H within 2.65 and 2.45 Å for In and 2.6 and 2.35 Å for Sn. A bond to O is broken or made if it passes that by 0.15 Å on both sides. Coordinates are in Å from the O, the vacant site, the H or the middle of two H.", "film's_making": "The film is modelled by 6 cubic and periodic cells of 155 atoms, with no surface and no hydrogen of their own. They're fully oxidised (In at +3, Sn at +4), so no cation dopes them, and they have no carriers. A learned potential cooled each from a melt, at 30 K/ps from 1,900 to 700 K, at no pressure. Its cations began mixed at random, and cells so small can't show whether they would separate. 3 more of this film's cells were dropped for beginning to crystallise. r²SCAN relaxed the cells to zero pressure, though a cube keeps a shear stress, mostly of 1 to 2 GPa, and aged them: it put a vacancy (neutral, and +2) or a proton at each O, or a hydride beside each metal atom, relaxed, undid that and relaxed again, and kept forms that were over 0.04 eV lower with no O–O or metal–metal bond. A wider search can still find lower ones. A sputtered or ALD film isn't made so, and its structure may differ.", "known_errors": "A random sample of defects was repeated, across some tens of amorphous oxides of In or Sn with various other cations. At the same structures, 34 r²SCAN levels differed in VASP by 0.03 eV, and 70 formation energies by 0.05 (root mean squares; 2 and 4% of the gap). From each method's conduction edge, 136 levels lay on average 0.53 eV higher in r²SCAN than in the RPA with G₀W₀'s edge, and 0.38 higher in HSE06 (20 and 14% of G₀W₀'s gap). DD-PBE0's and HISS's differed from the RPA's by 2 and 4% of it (root mean squares), though their gaps are 19 and 23% wider. None of those was a one-electron level, or that of a hydroxyl's own search. The following tests are of the same methods in amorphous In–Ga–Zn oxides, and not in this film. At 34 sites r²SCAN's search was repeated with twice the effort and another seed. Of their 60 forms, 49 kept their energy within 0.05 eV. Seven came out lower, by up to 0.4 eV (about 30% of r²SCAN's gap), and four higher, by up to 0.75. Forms in five compositions were relaxed again in cells eight times as large, in r²SCAN at the lower cutoff and with no new search. Some bare vacancies then gave their electrons to the band, and fell by 0.4 to 1.5 eV (30% of r²SCAN's gap or more), so the small cell can hold forms that a film wouldn't. They were all three neutral ones whose filled level lay within 0.3 eV of the conduction edge, three of 13 from there to 0.7, and seven of nine at +1 within 0.6, but none of 13 deeper forms. With electrons kept at the defect, 39 levels moved by 0.05 eV (root mean square; 4% of that gap), and 81 formation energies by 0.06, but 20 others, in which more than five atoms move over 0.5 Å, by 0.18 (15%). Where the ionised vacancy barely stays at its site, how far it settles depends on the search. ", "lab_check": "Nothing that this method gives for defects in this film has been checked against measurements. Against six measured amorphous oxides with Sn or Mg, HSE06's gaps were on average 31% too narrow, and HISS's and DD-PBE0's 12 and 15% off (root mean squares). What follows is of the same method in oxides of In, Ga and Zn alone. We found no measured thermodynamic level or formation energy of this defect in an amorphous film, so those and their trends with composition are unchecked. In crystalline ZnO, each method makes the vacancy deep, with no stable +1 charge, as is observed. Its filled level's depth there was 32% (1.0 eV) less than its absorption peak's energy in HSE06, which misses our bar of 0.8 eV, and 9 to 11% less in DD-PBE0 and HISS. With no bar set, 53 neutral vacancies' filled levels in amorphous InGaZnO₄ were compared with the mean optical depths of states in two sorts of transistor, which were put down to vacancies only by comparison with DFT. On average HSE06's were 17 and 31% too shallow, DD-PBE0's 36 and 13% too deep, and HISS's within 15%. HSE06's gap of amorphous InGaZnO₄ is 21% under measured ones, and DD-PBE0's and HISS's are 8 to 9% over.", "cell": {"atoms": "In50 Sn10 O95", "side_Å": 12.66, "film's_density_g/cm³": 6.92}, "site": "cell 5, site 115 (In2Sn), an O that was chosen at random, apart from its cell's others", "that_O_in_the_perfect_film": {"its_metals_(and_how_many_O_each_has)": "Sn at 2.00 Å (5 O), In at 2.10 Å (5 O), In at 2.11 Å (5 O)", "Bader_charge_e": -1.26, "electron's_potential_energy_over_the_mean_at_O_eV": -0.27, "atoms_within_3.5_Å_xyz": "O 0.00 0.00 0.00; Sn -0.33 1.10 1.64; In -1.43 0.08 -1.53; In 0.36 -2.08 0.13; O -0.57 -1.89 -2.02; O -1.73 -0.38 2.22; O 1.15 2.46 0.90; O 2.15 -0.35 1.91; O -1.09 2.24 -1.74; O -3.10 0.08 -0.26; O -1.75 -2.61 0.19; O 0.62 0.44 -3.22; O -1.96 2.28 1.45; In 0.83 2.99 -1.30; O 2.48 1.75 -1.53; O 2.38 -2.50 -0.09"}, "cell's_gap_eV": {"r²SCAN": 1.1, "HSE06": 2.04, "DD-PBE0": 2.65, "HISS": 2.99, "HSE06, relaxed": 2.08}, "calculated_static_permittivity_in_the_correction": 17.0, "charges": [{"charge": "+2", "starting_structures": "30, of which 6 went to another place or bonding", "film's_change": {"furthest_move": "O by 1.52 Å", "move_over_0.5_Å": "22 O, 4 Sn and 6 In", "bonds_broken": "15 In–O and 5 Sn–O", "bonds_made": "13 In–O and 5 Sn–O"}, "atoms_within_3.5_Å_xyz": "O 0.48 -0.01 -1.91; In -1.51 -0.01 -1.34; O -1.31 -2.01 -0.24; In 0.95 1.99 -1.08; O -1.07 2.19 -1.19; O 1.03 2.37 1.08; In 0.50 -2.76 0.21; O 2.16 -0.22 1.84; O -1.52 0.29 2.58; O -3.08 0.25 0.06; Sn -0.47 2.02 2.60; O 2.37 -2.33 -0.31; O 2.89 1.32 -1.21; O 0.35 -2.56 2.23; In 3.38 -0.49 0.13", "formation_energy_eV": {"r²SCAN": 2.04, "HSE06": 2.13, "DD-PBE0": 2.7, "HISS": 3.35, "HSE06, relaxed": 2.18}, "of_which_the_images'_correction_in_r²SCAN_eV": 0.25, "a_lower_form_one_hop_away": {"hop": "the vacancy moves", "barrier_in_r²SCAN_eV": 1.24, "formation_energy_eV": {"r²SCAN": 1.03, "HSE06": 1.04, "DD-PBE0": 1.59, "HISS": 2.04, "HSE06, relaxed": 1.06}}}, {"charge": "+1", "starting_structures": "3, of which 1 gave electrons to the conduction band", "trapped_electrons": {"of_the_highest_filled_level": "Sn with 4 O has 23% (and gains 0.46 e), In with 5 O has 10% (and gains 0.16 e)", "closest_of_those_metals": "Sn–In at 3.47 Å, against 3.51 in the perfect film"}, "film's_change": {"furthest_move": "O by 1.09 Å", "move_over_0.5_Å": "2 O and 1 In", "bonds_broken": "2 In–O", "bonds_made": "1 In–O"}, "trapped_electrons'_Kohn–Sham_level_eV": {"r²SCAN": -0.28, "HSE06": -0.71, "DD-PBE0": -1.3, "HISS": -1.26, "HSE06, relaxed": -0.76}, "formation_energy_eV": {"r²SCAN": 3.36, "HSE06": 3.44, "DD-PBE0": 3.72, "HISS": 4.37, "HSE06, relaxed": 3.48}, "of_which_the_images'_correction_in_r²SCAN_eV": 0.09}, {"charge": "0", "starting_structures": "29, of which 4 gave electrons to the conduction band", "trapped_electrons": {"of_the_highest_filled_level": "Sn with 4 O has 21% (and gains 0.79 e), In with 5 O has 12% (and gains 0.32 e)", "closest_of_those_metals": "Sn–In at 3.00 Å, against 3.51 in the perfect film"}, "film's_change": {"furthest_move": "O by 1.17 Å", "move_over_0.5_Å": "2 O and 1 In", "bonds_broken": "2 In–O", "bonds_made": "1 In–O"}, "atoms_within_3.5_Å_xyz": "Sn -0.35 1.02 1.41; In -1.25 0.17 -1.32; O -0.55 -1.88 -1.80; O 2.17 -0.31 1.84; In 0.34 -2.85 0.12; O -1.85 -0.35 2.20; O 1.23 2.52 0.78; O -0.97 2.36 -1.69; O -3.09 0.04 -0.27; O 0.64 0.41 -3.13; O -1.86 -2.77 0.28; O 0.45 -2.56 2.14; O -1.97 2.38 1.38; In 1.01 2.94 -1.39; O 2.59 1.63 -1.58", "trapped_electrons'_Kohn–Sham_level_eV": {"r²SCAN": -0.48, "HSE06": -1.01, "DD-PBE0": -1.6, "HISS": -1.57, "HSE06, relaxed": -1.13}, "formation_energy_eV": {"r²SCAN": 3.3, "HSE06": 3.15, "DD-PBE0": 3.15, "HISS": 3.65, "HSE06, relaxed": 3.15}}], "level_(+2/0)_from_the_conduction_edge_eV": {"r²SCAN": 0.63, "HSE06": 0.51, "DD-PBE0": 0.23, "HISS": 0.15, "HSE06, relaxed": 0.49}, "that_level_with_the_lower_forms_one_hop_away_eV": {"r²SCAN": 1.14, "HSE06": 1.06, "DD-PBE0": 0.78, "HISS": 0.8, "HSE06, relaxed": 1.04}, "stable_charge_at_the_conduction_edge,_before_any_hop": {"r²SCAN": "+2", "HSE06": "+2", "DD-PBE0": "+2", "HISS": "+2", "HSE06, relaxed": "+2"}, "those_methods_agree_on_it": true, "levels_with_every_charge_at_the_chosen_site_eV": {"(+2/+1)": {"r²SCAN": 1.32, "HSE06": 1.3, "DD-PBE0": 1.02, "HISS": 1.02, "HSE06, relaxed": 1.31}, "(+1/0)": {"r²SCAN": -0.06, "HSE06": -0.29, "DD-PBE0": -0.57, "HISS": -0.72, "HSE06, relaxed": -0.33}}, "correlation_energy_U_there,_the_second_electron's_level_less_the_first's_eV": {"r²SCAN": -1.38, "HSE06": -1.59, "DD-PBE0": -1.59, "HISS": -1.74, "HSE06, relaxed": -1.64}, "notes": ["At charge +2, the film doesn't go back once the defect is undone, but in r²SCAN stays 0.97 eV over where it began.", "At charge +1, in r²SCAN, the highest filled level lies over the conduction edge or within 0.6 eV of it, so in a larger cell the band may take its electrons."], "note_on_the_runs": "A run of rough relaxations has up to four, with the time of all and the steps of the longest.", "run_times": ["rough r²SCAN relaxations of a search, in our DFT code, 41 runs (154 to 155 atoms): 50 to 1,872 s each on 4 vCPUs (AMD EPYC, Intel Xeon).", "relaxations with a learned potential, and not DFT, 2 runs (154 atoms): 7 to 8 s each on one shared H100.", "r²SCAN relaxation and single point, in our DFT code, 5 runs (154 to 155 atoms): 271 to 674 s each on 8 vCPUs (Intel Xeon).", "single points in HSE06, DD-PBE0, HISS, with the search for lower states, in our DFT code, 2 runs (154 to 155 atoms): 41 to 53 s each on one H100.", "HSE06 relaxation and single point, in our DFT code, 3 runs (154 atoms): 560 to 1,759 s each on 16 vCPUs (AMD EPYC, Intel Xeon).", "single points in HSE06, DD-PBE0, HISS, with the search for lower states, in our DFT code, 2 runs (154 atoms): 827 to 3,922 s each on 16 vCPUs (AMD EPYC, Intel Xeon).", "the molecule O₂ in each method, in our DFT code (2 atoms): 290 s on 8 vCPUs (AMD EPYC).", "r²SCAN force constants by finite differences, in our DFT code (155 atoms): 374 s on 8 vCPUs (Intel Xeon).", "HSE06 relaxation and single point, in our DFT code (155 atoms): 22 s on one H100.", "single points in r²SCAN, HSE06, DD-PBE0, HISS, with the search for lower states, in our DFT code (155 atoms): 112 s on one H100.", "single points in HSE06, with the search for lower states, in our DFT code (155 atoms): 33 s on one H100."]}